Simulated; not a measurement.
{"formula": "Y2Nb3Si4", "space_group": "P4_12_12", "property": "electric field gradients and quadrupole couplings", "method": {"name": "r²SCAN", "program": "dft", "known_error": "In our tests on 74 crystals, 83 quadrupole couplings of various elements lay typically 10% from the measured ones, and within 25% four times in five, though small ones can be far off."}, "notes": ["The gradients are for atoms at rest. Vzz is the tensor's principal value of largest size. A coupling is the size of eQVzz/h, for the isotope's tabulated quadrupole moment Q (Stone, IAEA, INDC(NDS)-0833, 2021). A site's number counts its element's sites in the structure's order."], "caution": "Some of these results are doubtful; see the notes after them.", "structure": {"cell": {"a": 7.054, "c": 13.047}, "sites": [["Y", "8b", 0.001, 0.3413, 0.0327], ["Nb", "4a", 0.6722, 0.6722, 0], ["Nb", "8b", 0.0087, 0.1523, 0.6263], ["Si", "8b", 0.047, 0.7068, 0.9373], ["Si", "8b", 0.134, 0.2044, 0.817]], "relaxed_in": "r²SCAN", "starting_structure": "a calculated one from the Materials Cloud three-dimensional crystals database, as copied in the data set Massive Atomic Diversity"}, "values": {"sites": {"Y": {"Vzz_1e21_V_per_m2": 3.19, "asymmetry": 0.85}, "Nb1": {"Vzz_1e21_V_per_m2": 4.8, "asymmetry": 0.24, "Vzz_axis": "at 80° to its shortest bond (to Si)", "isotope": "93Nb", "quadrupole_coupling_size_MHz": 37.1, "highest_NQR_line_MHz": 6.16}, "Nb2": {"Vzz_1e21_V_per_m2": 3.5, "asymmetry": 0.52, "Vzz_axis": "at 34° to its shortest bond (to Si)", "isotope": "93Nb", "quadrupole_coupling_size_MHz": 27.1, "highest_NQR_line_MHz": 4.42}, "Si1": {"Vzz_1e21_V_per_m2": 2.72, "asymmetry": 0.46}, "Si2": {"Vzz_1e21_V_per_m2": 2.03, "asymmetry": 1.0}}}, "ground_state": {"method": "r²SCAN", "program": "dft", "energy_above_hull_meV_per_atom": 0, "magnetic_order": "none"}, "notes_on_the_results": {"notes": ["By Löwdin's projections, Nb1's d orbitals hold 4.33 electrons, and dxy + dx²−y² − (dxz + dyz)/2 − dz² is +0.01, with z along the axis of Vzz; Nb2's d orbitals hold 4.44 electrons, and dxy + dx²−y² − (dxz + dyz)/2 − dz² is +0.03, with z along the axis of Vzz. These counts move charge from anions to cations, so they compare only between sites with like neighbours, and to about 0.03 electron. A positive imbalance makes Vzz more positive, but uneven p orbitals, which aren't counted, often outweigh it.", "At Y, Si1 and Si2, a coarser mesh of k-points may change the gradient by up to a quarter, or by 0.04 × 10²¹ V/m² where it is small.", "Where the asymmetry is near 1, Vzz's sign and axis say little."]}, "run_times": {"this_property": ["r²SCAN single point with electric field gradients, 2 runs (36 atoms): 23 s (100 k-points) and 31 s (192 k-points) on 16 vCPUs (AMD EPYC).", "r²SCAN single point (36 atoms, 150 k-points): 32 s on 16 vCPUs (AMD EPYC).", "Together these used 23 vCPU-minutes."]}}